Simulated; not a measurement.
{"formula": "C16H16I2O14Zn2", "space_group": "C2", "property": "Seebeck coefficient against doping and temperature", "of": {"carriers": "electrons"}, "method": {"name": "Boltzmann equation at a constant relaxation time, on r²SCAN's bands with spin–orbit coupling and without rVV10", "program": "The DFT code and BoltzTraP2 26.3.1", "known_error": "In our only tests with gaps over 1 eV in r²SCAN, on three oxides and TiCoSb, whose gaps reach 2.2 eV, it fell short of all 14 measured coefficients, typically by a third. Our checks add no k-points between the lines that a note describes, so a value can occasionally be off by several times what they show, above all where many bands cross near an edge, as in a supercell."}, "notes": ["Each mass is that of one parabolic band with as many electrons and the same conductivity or Seebeck coefficient.", "The values without an axis are for grains of all orientations side by side. In so low a symmetry the axes are the conductivity's principal ones, which are found anew at each doping and temperature.", "While one sign of carrier conducts, the coefficient depends on how the relaxation time changes with energy, and not on its length. The second set of values has scattering in proportion to the density of states, which in doped crystals missed measurements by more, nearly always falling short, and sometimes had the wrong sign.", "The highest power factor is sought among the dopings of 10¹⁷ to 10²¹ per cm³ that give the coefficient the carriers' own sign, and leave the Fermi level within 0.5 eV of the gap.", "Doping only moves the Fermi level in the static crystal's bands, which is crude at 10²¹ per cm³. Phonon drag and polarons are left out, and whether the crystal can be so doped or so heated isn't calculated.", "The remaining notes are on the crystal's structure and ground state.", "The gap in r²SCAN+rVV10 is typically 20 to 30% too narrow, by our tests."], "caution": "Some of these results are doubtful; see the notes after them.", "values": {"net_doping_per_cm3": [1e+18, 1e+19, 1e+20, 1e+21], "seebeck_coefficient_microvolt_per_K": {"300 K": [-718, -520, -319, -99], "600 K": [-724, -525, -325, -109], "900 K": [-746, -548, -348, -145]}, "seebeck_coefficient_with_scattering_by_density_of_states_microvolt_per_K": {"300 K": [-754, -555, -355, -137], "600 K": [-751, -553, -353, -139], "900 K": [-782, -584, -385, -187]}, "seebeck_coefficient_by_axis_microvolt_per_K": {"best conducting": {"300 K": [-723, -525, -325, -105], "600 K": [-725, -526, -326, -108], "900 K": [-743, -544, -345, -140]}, "second": {"300 K": [-712, -514, -313, -91], "600 K": [-718, -519, -319, -101], "900 K": [-735, -536, -337, -130]}, "third": {"300 K": [-719, -520, -320, -100], "600 K": [-744, -546, -347, -143], "900 K": [-793, -594, -396, -206]}}, "conductivity_over_relaxation_time_1e18_per_ohm_m_s": {"300 K": [0.00084, 0.0084, 0.082, 0.67], "600 K": [0.00049, 0.0049, 0.048, 0.39], "900 K": [0.00037, 0.0037, 0.036, 0.3]}, "conductivity_over_relaxation_time_by_axis_1e18_per_ohm_m_s": {"best conducting": {"300 K": [0.0012, 0.012, 0.12, 0.96], "600 K": [0.00071, 0.0071, 0.069, 0.56], "900 K": [0.00053, 0.0053, 0.052, 0.43]}, "second": {"300 K": [0.0011, 0.011, 0.11, 0.84], "600 K": [0.00061, 0.0061, 0.06, 0.47], "900 K": [0.00044, 0.0044, 0.043, 0.35]}, "third": {"300 K": [0.00026, 0.0026, 0.025, 0.2], "600 K": [0.00016, 0.0016, 0.016, 0.13], "900 K": [0.00014, 0.0014, 0.014, 0.13]}}, "fermi_level_above_the_conduction_band_bottom_eV": {"300 K": [-0.19, -0.13, -0.07, 0.0], "600 K": [-0.4, -0.28, -0.16, -0.03], "900 K": [-0.62, -0.44, -0.26, -0.06]}, "conductivity_mass_in_electron_masses": {"300 K": [34, 34, 34, 42], "600 K": [57, 57, 58, 73], "900 K": [76, 77, 78, 93]}, "seebeck_mass_in_electron_masses": {"300 K": [5.7, 5.7, 5.5, 3.5], "600 K": [3.0, 3.0, 2.9, 2.0], "900 K": [2.4, 2.4, 2.3, 1.9]}, "highest_power_factor_over_relaxation_time_1e10_W_per_m_K2_s": {"300 K": 1.2, "600 K": 0.72, "900 K": 0.72}, "doping_at_that_power_factor_per_cm3": {"300 K": 4e+20, "600 K": 4e+20, "900 K": 5e+20}, "seebeck_coefficient_at_that_power_factor_microvolt_per_K": {"300 K": -201, "600 K": -204, "900 K": -200}, "gap_of_these_bands_eV": 3.41}, "structure": {"cell": {"a": 10.79, "b": 9.592, "c": 11.205, "beta": 98.89}, "sites": [["Zn", "2a", 0, 0.0063, 0], ["Zn", "2a", 0, 0.4265, 0], ["H", "4c", 0.0567, 0.8098, 0.3663], ["H", "4c", 0.1052, 0.1, 0.7731], ["H", "4c", 0.1141, 0.6718, 0.0384], ["H", "4c", 0.147, 0.3261, 0.8503], ["H", "4c", 0.1706, 0.5891, 0.1523], ["H", "4c", 0.1624, 0.1868, 0.6785], ["H", "4c", 0.1752, 0.0171, 0.3066], ["H", "4c", 0.2142, 0.455, 0.9213], ["C", "4c", 0.0268, 0.7453, 0.6463], ["C", "4c", 0.0452, 0.6505, 0.5568], ["C", "4c", 0.0835, 0.8517, 0.8486], ["C", "4c", 0.1126, 0.7583, 0.7518], ["C", "4c", 0.1522, 0.5667, 0.5763], ["C", "4c", 0.1756, 0.1978, 0.1273], ["C", "4c", 0.2214, 0.6775, 0.7673], ["C", "4c", 0.2407, 0.5805, 0.6797], ["O", "4c", 0.0127, 0.9575, 0.8209], ["O", "4c", 0.0956, 0.5969, 0.0924], ["O", "4c", 0.1076, 0.3019, 0.1313], ["O", "4c", 0.133, 0.4152, 0.8886], ["O", "4c", 0.1254, 0.8254, 0.9572], ["O", "4c", 0.1692, 0.1697, 0.764], ["O", "4c", 0.1621, 0.1032, 0.0469], ["I", "4c", 0.1813, 0.4178, 0.4461]], "relaxed_in": "r²SCAN+rVV10", "starting_structure": "a measured one from the Crystallography Open Database"}, "ground_state": {"method": "r²SCAN+rVV10", "program": "dft", "energy_above_hull_meV_per_atom": 155, "magnetic_order": "none"}, "notes_on_the_results": {"notes": ["The electrons are so heavy that they may hop rather than move in bands, which the calculation assumes.", "The bands have a gap of 3.41 eV, against a gap of 3.49 eV without spin–orbit coupling.", "Within 0.3 eV of their bottom, the conduction bands have minima at the zone-boundary point k = (0.5, 0.5, −0.5) (one valley) and at the zone-boundary point k = (0, 0, 0.5) (one valley, 0.22 eV higher). Here k is in the reciprocal axes of the conventional cell. Valleys with a barrier of under 15 meV between them count as one. Where two bands cross, the interpolation can make the crossing look like a valley.", "The sums count the calculated bands' states within 1.2 eV of the band edges, with BoltzTraP2's limit on the Fermi function's argument (fd._FD_XMAX) set to 60. For the second set, our script finds the mean squared velocity at each energy in bins of 0.005 meV, on up to eight randomly shifted k-meshes.", "BoltzTraP2 interpolated the bands from 93 k-points that symmetry leaves distinct, and misses further points near the edges by about 1 meV. The crystal's lattice planes lie up to 11.1 Å apart, so each k-point near a band edge was put on a line of 12 across the zone, at right angles to those planes. As a check, the sums were repeated with lines of half as many, and with a Fourier series that is smoother from one line to the next, each time with other random shifts. That changes the given tables of Seebeck coefficients and conductivities by 2% or less, with a coefficient's size taken as at least 86 μV/K and at most 500."]}, "run_times": {"this_property": ["r²SCAN single point (50 atoms, 16 k-points): 30 s on 4 vCPUs (AMD EPYC).", "r²SCAN single point (50 atoms, 75 k-points): 32 s on 16 vCPUs (AMD EPYC).", "r²SCAN single point with band energies, 2 runs (50 atoms, 16 k-points): 25 s (bands at 28 k-points) and 41 s (bands at 55 k-points) on 16 vCPUs (AMD EPYC).", "r²SCAN+SOC single point with band energies, 2 runs (50 atoms, 16 k-points): 47 s (bands at 24 k-points) and 2.8 min (bands at 40 k-points) on 16 vCPUs (Intel Xeon).", "r²SCAN+SOC single point with band energies (50 atoms, 16 k-points, bands at 75 k-points): 6.5 min on 16 vCPUs (Intel Xeon).", "BoltzTraP2, band interpolation and Boltzmann transport, 3 runs (50 atoms, 32 bands): from 29 s to 32 s (both of those: 93 irreducible k-points) on 4 vCPUs (AMD EPYC), summing to 92 s.", "BoltzTraP2, band interpolation and search for valleys (50 atoms, 32 bands, 24 irreducible k-points): 2 s on 4 vCPUs (Intel Xeon).", "Together these used 3.3 vCPU-hours."]}}